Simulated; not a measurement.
{"formula": "ScZrAg6", "space_group": "C2/m", "property": "Bader charges", "method": {"name": "r²SCAN, with Bader's analysis of the density", "program": "our DFT code", "known_error": "In our tests on over 100 crystals, our DFT code's and VASP's mean charges of an element differed by 0.01 e in the median, and by about 0.3 e at most, in perchlorates, where our DFT code's match a calculation with all the electrons."}, "notes": ["Sites are numbered by element in the order of the structure's list, and are given only where an element's atoms differ by 0.05 e or more.", "A Bader charge is not an oxidation state: in a salt it's usually smaller, and in an alloy it also counts how the atoms share the space.", "Our own script averages the atoms' charges, and gives any maximum of the density on a bond between two like atoms of a non-metal or metalloid to those atoms.", "Electrons between the atoms, as in an electride, count as an atom's unless the density has a maximum there."], "values": {"mean_charges_e": {"Sc": 1.62, "Zr": 1.62, "Ag": -0.54}, "charges_of_unlike_sites_e": {"Ag1": -0.58, "Ag2": -0.57, "Ag3": -0.47}, "mean_basin_volumes_Å3": {"Sc": 11.4, "Zr": 14.8, "Ag": 20.0}}, "structure": {"cell": {"a": 9.036, "b": 4.279, "c": 8.576, "beta": 118.32}, "sites": [["Sc", "2a", 0, 0, 0], ["Zr", "2c", 0, 0, 0.5], ["Ag", "4i", 0.2489, 0, 0.374], ["Ag", "4i", 0.2508, 0, 0.8757], ["Ag", "4i", 0.5004, 0, 0.75]], "relaxed_in": "r²SCAN", "starting_structure": "a calculated one from the Alexandria database"}, "ground_state": {"method": "r²SCAN", "program": "our DFT code", "energy_above_hull_meV_per_atom": 64, "magnetic_order": "none"}, "run_times": {"this_property": ["Our DFT code, r²SCAN single point with Bader charges (8 atoms, 576 k-points): 11 s on 16 vCPUs (Intel Xeon)."]}}